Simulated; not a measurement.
{"formula": "LaMnSbO6", "space_group": "P312", "property": "surface energy and band edges", "of": {"face": "(1 0 -1 1)", "terminations": ["O, with O at 0.08 Å and Sb at 0.55 Å beneath it as cut", "O, with O at 0.19 Å and Mn at 0.58 Å beneath it as cut"]}, "method": {"name": "r²SCAN+U (U = 1.7 eV on Mn) on a slab", "program": "dft"}, "notes": ["The cut breaks 5.7 La–O (2.45 Å), 2.8 Mn–O (1.91 Å) and 2.8 Sb–O (1.98 Å) bonds per nm², for the two new faces together.", "The slab's two sides differ, so its energy and stress are their means, and any pair of numbers is in the order of the terminations.", "With a U, the d or f electrons at a face may have several states, and no other was sought.", "The slab is bare and stoichiometric. A learned potential (PET-OMat) chose its cut.", "The values leave out spin–orbit coupling.", "The remaining notes are on the crystal's structure and ground state.", "In our tests on oxides, the gap in r²SCAN with a U missed measured ones by 0.5 eV on average, and was about as often too wide as too narrow.", "r²SCAN+U can choose the wrong magnetic order, or give one to a crystal that really has none."], "caution": "Some of these results are doubtful; see the notes after them.", "values": {"mean_surface_energy_J_per_m2": null, "ionisation_energy_eV": null, "electron_affinity_eV": null}, "structure": {"cell": {"a": 5.13, "c": 5.225}, "sites": [["La", "1a", 0, 0, 0], ["Mn", "1d", "1/3", "2/3", 0.5], ["Sb", "1f", "2/3", "1/3", 0.5], ["O", "6l", 0.0107, 0.379, 0.2926]], "relaxed_in": "r²SCAN+U (U = 1.7 eV on Mn)", "starting_structure": "a calculated one, made by putting other elements into a structure from the Materials Project or the Crystallography Open Database and relaxing it with the learned potential PET-OMat", "slab": {"atoms": 54, "thickness_A": 20.3, "surface_cell": {"a": 5.13, "b": 7.32, "gamma": 69.5}}}, "ground_state": {"method": "r²SCAN+U", "program": "dft", "energy_above_hull_meV_per_atom": 0, "magnetic_order": "antiferromagnetic"}, "notes_on_the_results": {"notes": ["As cut, the slab has an electric field inside, from a polar cut or from charge that passes between its sides, and it wasn't relaxed. Another termination of this face needn't have one. Such a field tilts a slab's levels, and makes its energy depend on its thickness. So its figures are unreliable, and none is given as a value."], "on_the_method": {"known_error": "None applies, since it gives no value."}}, "run_times": {"this_property": ["The learned potential PET-OMat, first guess at the structure, which DFT may not use (18 atoms): 7 s on 4 vCPUs (Intel Xeon).", "The learned potential PET-OMat, screening and relaxations of candidate slabs, 5 runs: from 75 s (at most 96 atoms, 1 face) to 6.5 min (at most 96 atoms, 9 faces) on 16 vCPUs (AMD EPYC), summing to 19 min.", "r²SCAN+U single point, 14 runs (spin-polarised): from 25 s (36 atoms, 6 k-points, cell with vacuum) to 11 min (54 atoms, 88 k-points, cell with vacuum) on 16 vCPUs (AMD EPYC), summing to 41 min.", "r²SCAN+U single point, 4 runs (18 atoms, spin-polarised): from 23 s (48 k-points) to 33 s (60 k-points) on 4 vCPUs (AMD EPYC), summing to 1.9 min.", "r²SCAN+U single point (90 atoms, 64 k-points, spin-polarised, cell with vacuum): 6.4 min on 32 vCPUs (AMD EPYC).", "r²SCAN+U relaxation in a fixed cell, 7 runs (spin-polarised, cell with vacuum): from 46 s (36 atoms, 8 k-points, 5 steps) to 38 min (90 atoms, 25 k-points, 27 steps) on 16 vCPUs (AMD EPYC), summing to 52 min.", "r²SCAN+U single point with band energies, 2 runs (spin-polarised, cell with vacuum): 1.8 min (54 atoms, 12 k-points, bands at 22 k-points) and 4.3 min (108 atoms, 6 k-points, bands at 14 k-points) on 16 vCPUs (AMD EPYC).", "r²SCAN+U single point with band energies, 2 runs (18 atoms, bands at 1 k-point, spin-polarised): 16 s (30 k-points) and 16 s (32 k-points) on 4 vCPUs (AMD EPYC).", "HSE06 single point with band energies (18 atoms, 30 k-points, bands at 2 k-points, spin-polarised): 73 s on 16 vCPUs (AMD EPYC).", "HSE06 single point, 3 runs (spin-polarised, cell with vacuum): from 2.0 min (36 atoms, 6 k-points) to 8.9 min (54 atoms, 9 k-points) on 16 vCPUs (AMD EPYC), summing to 16 min.", "Together these used 40 vCPU-hours.", "These runs were for 4 cuts of its faces together."]}}